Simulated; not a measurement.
{"formula": "CaFe3O5", "space_group": "Cmcm", "property": "surface energy and band edges", "of": {"face": "(1 3 0)", "termination": "CaO, with 2 O at 0.31 Å beneath it as cut"}, "method": {"name": "r²SCAN+U (U = 2.5 eV on Fe) on a slab, with HSE06 for the band edges that are marked so", "program": "dft", "known_error": "Magnets with a gap are untested, and on ten faces of other crystals ionisation energies were on average 0.8 eV too low in r²SCAN and 0.4 eV off in HSE06, and up to 1.7 and 1.1 too low. No slab in those tests had a U."}, "notes": ["The slab was started in the crystal's magnetic order, and no other was tried at the face.", "The moments are sizes, for each element's outermost atoms, however deep those lie. Each is within a sphere whose radius is about 0.4 of its atom's shortest bond, so a change in that bond at the face changes the value by that alone.", "The cut breaks 14.0 Fe–O (2.04 to 2.25 Å) and 7.0 Ca–O (2.30 to 2.41 Å) bonds per nm², for the two new faces together.", "In the slab's middle, the orbitals that have a U started from the crystal's own filling. Near its faces they went on from a thinner slab's, which had started from that too. The free atoms were slightly shaken. The outer ions' other fillings weren't searched, and one may lie lower.", "The slab is bare and stoichiometric. A learned potential (PET-OMat) chose its cut and starting positions, from which r²SCAN+U relaxed it, with its middle held. A reconstruction may have been missed.", "The remaining notes are on the crystal's structure and ground state.", "In our tests on oxides, the gap in r²SCAN with a U missed measured ones by 0.5 eV on average, and was about as often too wide as too narrow.", "r²SCAN+U can choose the wrong magnetic order, or give one to a crystal that really has none."], "caution": "Some of these results are doubtful; see the notes after them.", "structure": {"cell": {"a": 3.032, "b": 10.109, "c": 12.585}, "sites": [["Ca", "4c", 0, 0.4784, 0.25], ["Fe", "4a", 0, 0, 0], ["Fe", "8f", 0, 0.2669, 0.6101], ["O", "4c", 0, 0.8074, 0.25], ["O", "8f", 0, 0.0969, 0.1357], ["O", "8f", 0, 0.3486, 0.0529]], "relaxed_in": "r²SCAN+U (U = 2.5 eV on Fe)", "starting_structure": "a measured one from the Crystallography Open Database", "slab": {"atoms": 180, "thickness_A": 22.5, "surface_cell": {"a": 6.8, "b": 12.59, "gamma": 90.0}}}, "values": {"surface_energy_J_per_m2": 0.92, "ionisation_energy_eV": 3.99, "electron_affinity_eV": 2.48, "ionisation_energy_hse06_eV": 4.06, "electron_affinity_hse06_eV": 2.14, "gap_at_face_eV": 1.51, "tensile_surface_stress_averaged_over_directions_N_per_m": 2.5, "outer_atoms_move_out_from_slab_middle_A": {"O": 0.02, "Ca": -0.04}, "moment_within_spheres_of_topmost_atoms_μB": {"Fe": 3.84}, "their_moment_within_spheres_in_the_crystal_μB": {"Fe": 3.87}}, "ground_state": {"method": "r²SCAN+U", "program": "dft", "energy_above_hull_meV_per_atom": 0, "magnetic_order": "antiferromagnetic"}, "notes_on_the_results": {"notes": ["In HSE06 the crystal and the slab may have their open shells in different states, so its band edges are less sure.", "The remaining notes are on the crystal's structure and ground state.", "The lowest calculated mixture of competing phases rests on the fitted energy of Fe, with which that metal's compounds are usually off by 0.1 eV for each of its atoms, and seldom by over 0.3. Alloys and other metal-rich compounds of Fe are left out in r²SCAN+U, and one of them might lower the mixture.", "In its magnetic order, a distortion shifts atoms by up to 0.01 Å, which is averaged out in the structure that is given."]}, "run_times": {"this_property": ["The learned potential PET-OMat, first guess at the structure, which DFT may not use (36 atoms): 8 s on 4 vCPUs (Intel Xeon).", "The learned potential PET-OMat, screening and relaxations of candidate slabs, 5 runs: from 11 s (at most 96 atoms) to 9.6 min (at most 200 atoms, 11 faces) on 16 vCPUs (AMD EPYC), summing to 19 min.", "r²SCAN+U relaxation in a fixed cell, 9 runs (spin-polarised): from 34 s (36 atoms, 12 k-points, cell with vacuum, 6 steps) to 8.5 min (180 atoms, 6 k-points, cell with vacuum, 6 steps) on 16 vCPUs, summing to 28 min.", "r²SCAN+U relaxation in a fixed cell, 3 runs (3 k-points, spin-polarised, cell with vacuum): from 26 min to 48 min (both of those: 180 atoms, 8 steps) on 32 vCPUs (Intel Xeon), summing to 1.9 h.", "r²SCAN+U single point, 16 runs (spin-polarised): from 10 s (36 atoms, 6 k-points, cell with vacuum) to 9.3 min (180 atoms, 3 k-points, cell with vacuum) on 16 vCPUs, summing to 46 min.", "r²SCAN+U single point with band energies, 4 runs (spin-polarised): from 16 s (36 atoms, 18 k-points, bands at 1 k-point) to 15 min (180 atoms, 6 k-points, bands at 17 k-points, cell with vacuum) on 16 vCPUs, summing to 33 min.", "r²SCAN+U single point with band energies (288 atoms, 3 k-points, bands at 11 k-points, spin-polarised, cell with vacuum): 32 min on 32 vCPUs (Intel Xeon).", "HSE06 single point with band energies, 2 runs (36 atoms, 18 k-points, bands at 2 k-points, spin-polarised): 43 s to 1.9 min each on 16 vCPUs.", "PBEsol+U single point, 2 runs (36 atoms, 10 k-points, spin-polarised): 25 to 44 s each on 4 vCPUs (Intel Xeon).", "PBEsol+U search for the lowest filling of the orbitals (36 atoms, 10 k-points, spin-polarised, light settings): 3.9 min on 4 vCPUs (Intel Xeon).", "HSE06 single point (108 atoms, 2 k-points, spin-polarised, cell with vacuum): 3.4 h on 32 vCPUs (Intel Xeon).", "HSE06 single point, 2 runs (36 atoms, 6 k-points, spin-polarised, cell with vacuum): 28 to 58 min each on 16 vCPUs (Intel Xeon).", "HSE06 single point, with its SCF unconverged (36 atoms, 6 k-points, spin-polarised, cell with vacuum): 7.0 min on 16 vCPUs (Intel Xeon).", "Together these used 246 vCPU-hours.", "These runs were for 5 cuts of its faces together."]}}